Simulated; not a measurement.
{"material": "amorphous Ti₀.₇Hf₀.₃O₂ on GaN", "family": "amorphous insulators on GaN and silicon carbide", "design": {"channel": "GaN", "host": "Ti", "guest": "Hf", "share": 0.3, "nitrogen": 0}, "what": "one periodic stack of amorphous Ti₀.₇Hf₀.₃O₂ and GaN(0001), with two interfaces", "formula": "Ga120Hf11Ti25H18N120O81", "method": "Quenched from the melt with the learned potential PET-MAD, and partly relaxed in r²SCAN with the channel's inner planes held. The barriers use this stack's line-up, HSE06 edges for the channel, and dielectric-dependent PBE0 edges for the vibrating glass. The channel is two mirrored halves, whose backs are capped with hydrogen and face each other across a gap.", "check_against_measurements": {"summary": "Barriers for holes were compared with 18 photoemission values from three groups, mostly of simple oxides on GaN. A change of insulator within one group's values was 0.63 eV off, against 1.03 eV for predicting no change, but among the metal oxides alone it was hardly better than predicting no change. Barriers for electrons failed the same check (1.6 eV off, no better than no change), and oxynitrides, the interface's own dipole and the other properties are unchecked.", "properties": {"barrier for holes": {"bar": "missed, with an error in a change of 0.63 eV, where 0.5 was allowed and predicting no change gives 1.03", "least_change_taken_as_resolved": "0.65 eV"}}, "failed": {"barrier for electrons": "an error in a change of 1.63 eV, against a bar of 0.50 and 1.60 for predicting no change"}}, "known_limit": "Against 12 measured cases on GaN and SiC, ten of this method's conduction edges were within about 0.8 eV, as often high as low. MgO's was about 3 eV too low, and that of an oxide of Al and Ti 1.5 eV too high. So a change in the barrier for electrons between insulators was no better than predicting none.", "caveats": ["By our own rule, a cell is partly crystallised if its cations' strongest Bragg peak is over half a perfect crystal's. Glassy ones have 0.15 to 0.4 of it, and some lie between.", "The hybrid's gaps of these glasses can miss those of real films by about 2 eV either way. Silica's is 9.9 eV against a measured 8.9 (Afanas'ev and Stesmans, 2000), and MgO's barriers on GaN are 2.3 eV for holes and 0.1 for electrons, against a measured 1.2 and 2.8 (Supardan and colleagues, 2019)."], "against_photoemission": "This very pair wasn't compared. In the check's TiO₂ on GaN, the insulator's conduction edge over the channel's valence edge is 0.53 eV above one group's measured value, and the barrier for holes is 0.34 eV above one group's measured value. This design may miss by another amount.", "quench_ps": 13.8, "partly_crystallised": false, "strongest_bragg_peak_of_the_cations": 0.293, "barriers_ev": {"electrons": 0.605, "holes": 1.159}, "r2scan_gap_at_one_k_point_ev": 1.847, "largest_force_left_ev_angstrom": 0.329, "structure_from_learned_potential": {"lattice_angstrom": [[9.567, 5.524, 0.0], [-9.567, 5.524, 0.0], [0.0, 0.0, 46.699]], "sites_fractional": [["Ga", 0.9993, 0.5036, 0.5992], ["Ga", 0.1647, 0.8372, 0.6012], ["Ga", 0.0004, 0.0021, 0.6], ["Ga", 0.1667, 0.3387, 0.6004], ["Ga", 0.3339, 0.6739, 0.6015], ["Ga", 0.3305, 0.1702, 0.6002], ["Ga", 0.4947, 0.5029, 0.6022], ["Ga", 0.6673, 0.8377, 0.6002], ["Ga", 0.4997, 0.0029, 0.5986], ["Ga", 0.664, 0.3368, 0.5994], ["Ga", 0.8336, 0.6722, 0.6024], ["Ga", 0.8355, 0.1712, 0.5993], ["N", 0.1679, 0.6713, 0.5874], ["N", 0.3328, 0.0045, 0.5872], ["N", 0.1649, 0.1713, 0.5866], ["N", 0.3321, 0.5062, 0.5876], ["N", 0.4992, 0.8354, 0.5863], ["N", 0.4976, 0.3386, 0.587], ["N", 0.6631, 0.6674, 0.5883], ["N", 0.8341, 0.0033, 0.587], ["N", 0.6677, 0.1711, 0.5862], ["N", 0.8315, 0.5042, 0.5875], ["N", 0.9982, 0.836, 0.5862], ["N", 0.0012, 0.3367, 0.5859], ["Ga", 0.1675, 0.6677, 0.5455], ["Ga", 0.3327, 0.0004, 0.5453], ["Ga", 0.1662, 0.1672, 0.5451], ["Ga", 0.3335, 0.501, 0.5455], ["Ga", 0.4997, 0.8329, 0.5449], ["Ga", 0.4994, 0.3343, 0.5453], ["Ga", 0.6663, 0.6663, 0.546], ["Ga", 0.8337, 0.0003, 0.5451], ["Ga", 0.667, 0.1673, 0.5448], ["Ga", 0.8331, 0.5011, 0.5454], ["Ga", 0.9996, 0.8333, 0.5452], ["Ga", 0.0006, 0.3337, 0.5447], ["N", 0.0, 0.5, 0.5315], ["N", 0.1667, 0.8333, 0.5315], ["N", 0.0, 0.0, 0.5315], ["N", 0.1667, 0.3333, 0.5315], ["N", 0.3333, 0.6667, 0.5315], ["N", 0.3333, 0.1667, 0.5315], ["N", 0.5, 0.5, 0.5315], ["N", 0.6667, 0.8333, 0.5315], ["N", 0.5, 0.0, 0.5315], ["N", 0.6667, 0.3333, 0.5315], ["N", 0.8333, 0.6667, 0.5315], ["N", 0.8333, 0.1667, 0.5315], ["Ga", 0.0, 0.5, 0.4896], ["Ga", 0.1667, 0.8333, 0.4896], ["Ga", 0.0, 0.0, 0.4896], ["Ga", 0.1667, 0.3333, 0.4896], ["Ga", 0.3333, 0.6667, 0.4896], ["Ga", 0.3333, 0.1667, 0.4896], ["Ga", 0.5, 0.5, 0.4896], ["Ga", 0.6667, 0.8333, 0.4896], ["Ga", 0.5, 0.0, 0.4896], ["Ga", 0.6667, 0.3333, 0.4896], ["Ga", 0.8333, 0.6667, 0.4896], ["Ga", 0.8333, 0.1667, 0.4896], ["N", 0.1667, 0.6667, 0.4759], ["N", 0.3333, 1.0, 0.4759], ["N", 0.1667, 0.1667, 0.4759], ["N", 0.3333, 0.5, 0.4759], ["N", 0.5, 0.8333, 0.4759], ["N", 0.5, 0.3333, 0.4759], ["N", 0.6667, 0.6667, 0.4759], ["N", 0.8333, 1.0, 0.4759], ["N", 0.6667, 0.1667, 0.4759], ["N", 0.8333, 0.5, 0.4759], ["N", 0.0, 0.8333, 0.4759], ["N", 1.0, 0.3333, 0.4759], ["Ga", 0.1667, 0.6667, 0.434], ["Ga", 0.3333, 1.0, 0.434], ["Ga", 0.1667, 0.1667, 0.434], ["Ga", 0.3333, 0.5, 0.434], ["Ga", 0.5, 0.8333, 0.434], ["Ga", 0.5, 0.3333, 0.434], ["Ga", 0.6667, 0.6667, 0.434], ["Ga", 0.8333, 1.0, 0.434], ["Ga", 0.6667, 0.1667, 0.434], ["Ga", 0.8333, 0.5, 0.434], ["Ga", 0.0, 0.8333, 0.434], ["Ga", 1.0, 0.3333, 0.434], ["N", 0.0, 0.5, 0.4203], ["N", 0.1667, 0.8333, 0.4203], ["N", 0.0, 0.0, 0.4203], ["N", 0.1667, 0.3333, 0.4203], ["N", 0.3333, 0.6667, 0.4203], ["N", 0.3333, 0.1667, 0.4203], ["N", 0.5, 0.5, 0.4203], ["N", 0.6667, 0.8333, 0.4203], ["N", 0.5, 0.0, 0.4203], ["N", 0.6667, 0.3333, 0.4203], ["N", 0.8333, 0.6667, 0.4203], ["N", 0.8333, 0.1667, 0.4203], ["Ga", 0.0, 0.5, 0.3784], ["Ga", 0.1667, 0.8333, 0.3784], ["Ga", 0.0, 0.0, 0.3784], ["Ga", 0.1667, 0.3333, 0.3784], ["Ga", 0.3333, 0.6667, 0.3784], ["Ga", 0.3333, 0.1667, 0.3784], ["Ga", 0.5, 0.5, 0.3784], ["Ga", 0.6667, 0.8333, 0.3784], ["Ga", 0.5, 0.0, 0.3784], ["Ga", 0.6667, 0.3333, 0.3784], ["Ga", 0.8333, 0.6667, 0.3784], ["Ga", 0.8333, 0.1667, 0.3784], ["N", 0.1667, 0.6667, 0.3647], ["N", 0.3333, 1.0, 0.3647], ["N", 0.1667, 0.1667, 0.3647], ["N", 0.3333, 0.5, 0.3647], ["N", 0.5, 0.8333, 0.3647], ["N", 0.5, 0.3333, 0.3647], ["N", 0.6667, 0.6667, 0.3647], ["N", 0.8333, 1.0, 0.3647], ["N", 0.6667, 0.1667, 0.3647], ["N", 0.8333, 0.5, 0.3647], ["N", 0.0, 0.8333, 0.3647], ["N", 1.0, 0.3333, 0.3647], ["H", 0.3333, 1.0, 0.3428], ["H", 0.1667, 0.1667, 0.3428], ["H", 0.3333, 0.5, 0.3428], ["H", 0.5, 0.8333, 0.3428], ["H", 0.6667, 0.6667, 0.3428], ["H", 0.6667, 0.1667, 0.3428], ["H", 0.8333, 0.5, 0.3428], ["H", 0.0, 0.8333, 0.3428], ["H", 1.0, 0.3333, 0.3428], ["Ga", 0.0002, 0.501, 0.0005], ["Ga", 0.165, 0.8303, 0.9996], ["Ga", 0.0004, 0.9971, 0.0013], ["Ga", 0.17, 0.3309, 0.9991], ["Ga", 0.3309, 0.6637, 0.0007], ["Ga", 0.3357, 0.1626, 0.0015], ["Ga", 0.4981, 0.4959, 0.9991], ["Ga", 0.6631, 0.8315, 0.9986], ["Ga", 0.4988, 0.9934, 0.0003], ["Ga", 0.6656, 0.3268, 0.9984], ["Ga", 0.8315, 0.6647, 0.0004], ["Ga", 0.8383, 0.1664, 0.9998], ["N", 0.1654, 0.6652, 0.0141], ["N", 0.3321, 0.9947, 0.0137], ["N", 0.1691, 0.1643, 0.0142], ["N", 0.3331, 0.4977, 0.0135], ["N", 0.4984, 0.8294, 0.0145], ["N", 0.5031, 0.3314, 0.0136], ["N", 0.6639, 0.6647, 0.0124], ["N", 0.8309, 0.9966, 0.0133], ["N", 0.6679, 0.1618, 0.0132], ["N", 0.8293, 0.4954, 0.0135], ["N", 0.9988, 0.8306, 0.0142], ["N", 0.0046, 0.335, 0.0134], ["Ga", 0.1666, 0.6666, 0.0556], ["Ga", 0.3331, 0.9989, 0.0556], ["Ga", 0.1672, 0.1668, 0.0557], ["Ga", 0.3333, 0.4995, 0.0553], ["Ga", 0.5001, 0.833, 0.0557], ["Ga", 0.5012, 0.3336, 0.0553], ["Ga", 0.6661, 0.6666, 0.0549], ["Ga", 0.8324, 0.9994, 0.0553], ["Ga", 0.667, 0.1663, 0.0551], ["Ga", 0.8324, 0.499, 0.0553], ["Ga", 0.0001, 0.833, 0.0557], ["Ga", 0.0011, 0.3338, 0.0553], ["N", 0.0, 0.5, 0.0693], ["N", 0.1667, 0.8333, 0.0693], ["N", 0.0, 0.0, 0.0693], ["N", 0.1667, 0.3333, 0.0693], ["N", 0.3333, 0.6667, 0.0693], ["N", 0.3333, 0.1667, 0.0693], ["N", 0.5, 0.5, 0.0693], ["N", 0.6667, 0.8333, 0.0693], ["N", 0.5, 0.0, 0.0693], ["N", 0.6667, 0.3333, 0.0693], ["N", 0.8333, 0.6667, 0.0693], ["N", 0.8333, 0.1667, 0.0693], ["Ga", 0.0, 0.5, 0.1112], ["Ga", 0.1667, 0.8333, 0.1112], ["Ga", 0.0, 0.0, 0.1112], ["Ga", 0.1667, 0.3333, 0.1112], ["Ga", 0.3333, 0.6667, 0.1112], ["Ga", 0.3333, 0.1667, 0.1112], ["Ga", 0.5, 0.5, 0.1112], ["Ga", 0.6667, 0.8333, 0.1112], ["Ga", 0.5, 0.0, 0.1112], ["Ga", 0.6667, 0.3333, 0.1112], ["Ga", 0.8333, 0.6667, 0.1112], ["Ga", 0.8333, 0.1667, 0.1112], ["N", 0.1667, 0.6667, 0.1249], ["N", 0.3333, 1.0, 0.1249], ["N", 0.1667, 0.1667, 0.1249], ["N", 0.3333, 0.5, 0.1249], ["N", 0.5, 0.8333, 0.1249], ["N", 0.5, 0.3333, 0.1249], ["N", 0.6667, 0.6667, 0.1249], ["N", 0.8333, 1.0, 0.1249], ["N", 0.6667, 0.1667, 0.1249], ["N", 0.8333, 0.5, 0.1249], ["N", 0.0, 0.8333, 0.1249], ["N", 1.0, 0.3333, 0.1249], ["Ga", 0.1667, 0.6667, 0.1668], ["Ga", 0.3333, 1.0, 0.1668], ["Ga", 0.1667, 0.1667, 0.1668], ["Ga", 0.3333, 0.5, 0.1668], ["Ga", 0.5, 0.8333, 0.1668], ["Ga", 0.5, 0.3333, 0.1668], ["Ga", 0.6667, 0.6667, 0.1668], ["Ga", 0.8333, 1.0, 0.1668], ["Ga", 0.6667, 0.1667, 0.1668], ["Ga", 0.8333, 0.5, 0.1668], ["Ga", 0.0, 0.8333, 0.1668], ["Ga", 1.0, 0.3333, 0.1668], ["N", 0.0, 0.5, 0.1806], ["N", 0.1667, 0.8333, 0.1806], ["N", 0.0, 0.0, 0.1806], ["N", 0.1667, 0.3333, 0.1806], ["N", 0.3333, 0.6667, 0.1806], ["N", 0.3333, 0.1667, 0.1806], ["N", 0.5, 0.5, 0.1806], ["N", 0.6667, 0.8333, 0.1806], ["N", 0.5, 0.0, 0.1806], ["N", 0.6667, 0.3333, 0.1806], ["N", 0.8333, 0.6667, 0.1806], ["N", 0.8333, 0.1667, 0.1806], ["Ga", 0.0, 0.5, 0.2225], ["Ga", 0.1667, 0.8333, 0.2225], ["Ga", 0.0, 0.0, 0.2225], ["Ga", 0.1667, 0.3333, 0.2225], ["Ga", 0.3333, 0.6667, 0.2225], ["Ga", 0.3333, 0.1667, 0.2225], ["Ga", 0.5, 0.5, 0.2225], ["Ga", 0.6667, 0.8333, 0.2225], ["Ga", 0.5, 0.0, 0.2225], ["Ga", 0.6667, 0.3333, 0.2225], ["Ga", 0.8333, 0.6667, 0.2225], ["Ga", 0.8333, 0.1667, 0.2225], ["N", 0.1667, 0.6667, 0.2362], ["N", 0.3333, 1.0, 0.2362], ["N", 0.1667, 0.1667, 0.2362], ["N", 0.3333, 0.5, 0.2362], ["N", 0.5, 0.8333, 0.2362], ["N", 0.5, 0.3333, 0.2362], ["N", 0.6667, 0.6667, 0.2362], ["N", 0.8333, 1.0, 0.2362], ["N", 0.6667, 0.1667, 0.2362], ["N", 0.8333, 0.5, 0.2362], ["N", 0.0, 0.8333, 0.2362], ["N", 1.0, 0.3333, 0.2362], ["H", 0.3333, 1.0, 0.258], ["H", 0.1667, 0.1667, 0.258], ["H", 0.3333, 0.5, 0.258], ["H", 0.5, 0.8333, 0.258], ["H", 0.6667, 0.6667, 0.258], ["H", 0.6667, 0.1667, 0.258], ["H", 0.8333, 0.5, 0.258], ["H", 0.0, 0.8333, 0.258], ["H", 1.0, 0.3333, 0.258], ["O", 0.0018, 0.7947, 0.9038], ["O", 0.183, 0.3019, 0.9599], ["O", 0.0988, 0.932, 0.7367], ["Ti", 0.2231, 0.1195, 0.7222], ["Hf", 0.1473, 0.0092, 0.8917], ["Ti", 0.3463, 0.3008, 0.9422], ["O", 0.0564, 0.2239, 0.6868], ["O", 0.1522, 0.2205, 0.743], ["Ti", 0.9149, 0.0103, 0.8353], ["O", 0.1498, 0.8384, 0.6393], ["O", 0.3295, 0.3369, 0.817], ["O", 0.3156, 0.2661, 0.6906], ["Hf", 0.6708, 0.169, 0.661], ["Hf", 0.8733, 0.6281, 0.8805], ["O", 0.8889, 0.3803, 0.853], ["O", 0.842, 0.1948, 0.6389], ["O", 0.1378, 0.4846, 0.6852], ["Ti", 0.164, 0.8031, 0.7246], ["O", 0.1744, 0.167, 0.9172], ["O", 0.3649, 0.1666, 0.9614], ["O", 0.7401, 0.9314, 0.8163], ["O", 0.5274, 0.6359, 0.8353], ["O", 0.3191, 0.1949, 0.6392], ["O", 0.0706, 0.1073, 0.8629], ["Ti", 0.5151, 0.4695, 0.8218], ["O", 0.6053, 0.4047, 0.8446], ["O", 0.0279, 0.104, 0.8058], ["Hf", 0.8521, 0.3387, 0.9365], ["Hf", 0.4918, 0.3367, 0.6659], ["Hf", 0.3369, 0.5342, 0.6693], ["O", 0.1652, 0.3469, 0.641], ["O", 0.0216, 0.0137, 0.6399], ["O", 0.987, 0.3281, 0.7394], ["O", 0.4653, 0.4548, 0.9605], ["O", 0.3295, 0.6737, 0.9614], ["O", 0.6281, 0.8296, 0.9595], ["Ti", 0.0103, 0.144, 0.9398], ["Ti", 0.9692, 0.2956, 0.8709], ["Ti", 0.5335, 0.8536, 0.6607], ["O", 0.3224, 0.4826, 0.7122], ["O", 0.8704, 0.9896, 0.7518], ["O", 0.9969, 0.0129, 0.9624], ["Ti", 0.4, 0.9593, 0.8748], ["O", 0.0487, 0.7218, 0.6961], ["Hf", 0.7145, 0.0099, 0.8942], ["O", 0.849, 0.8135, 0.6983], ["O", 0.6434, 0.8333, 0.8702], ["O", 0.1876, 0.8395, 0.8009], ["O", 0.4706, 0.6668, 0.9111], ["O", 0.9022, 0.2667, 0.795], ["O", 0.6651, 0.1621, 0.737], ["O", 0.4077, 0.4288, 0.8709], ["O", 0.5262, 0.1394, 0.8696], ["Ti", 0.0006, 0.3573, 0.6609], ["O", 0.3441, 0.8996, 0.7114], ["O", 0.8358, 0.1109, 0.8601], ["O", 0.521, 0.705, 0.6854], ["Ti", 0.4732, 0.7895, 0.9406], ["O", 0.3168, 0.0091, 0.9089], ["O", 0.4519, 0.776, 0.7949], ["O", 0.5336, 0.1967, 0.6875], ["O", 0.5213, 0.0009, 0.6377], ["O", 0.6967, 0.1756, 0.9131], ["Ti", 0.4917, 0.2904, 0.8745], ["O", 0.4856, 0.2965, 0.914], ["Ti", 0.8199, 0.3236, 0.7276], ["Ti", 0.7674, 0.5554, 0.769], ["Ti", 0.6639, 0.6718, 0.7015], ["Hf", 0.0041, 0.8231, 0.6646], ["O", 0.9822, 0.6425, 0.8444], ["O", 0.8697, 0.0193, 0.9146], ["O", 0.9388, 0.857, 0.8399], ["O", 0.4831, 0.9743, 0.9606], ["Ti", 0.9391, 0.4249, 0.8142], ["Ti", 0.1434, 0.3553, 0.7157], ["O", 0.3627, 0.6925, 0.6424], ["O", 0.0013, 0.4815, 0.6378], ["O", 0.8876, 0.2024, 0.9608], ["O", 0.8441, 0.6694, 0.9608], ["Ti", 0.5458, 0.6389, 0.88], ["O", 0.182, 0.687, 0.749], ["O", 0.844, 0.6959, 0.6407], ["O", 0.6196, 0.5035, 0.6892], ["O", 0.9813, 0.5134, 0.9609], ["O", 0.1342, 0.3728, 0.8528], ["O", 0.9055, 0.7389, 0.7691], ["O", 0.8397, 0.4856, 0.7943], ["O", 0.6665, 0.8626, 0.6393], ["Ti", 0.9856, 0.6795, 0.9424], ["O", 0.6297, 0.3095, 0.6388], ["O", 0.1234, 0.5373, 0.806], ["O", 0.2097, 0.9037, 0.8601], ["O", 0.6023, 0.5063, 0.7879], ["O", 0.1375, 0.0197, 0.6868], ["Hf", 0.9796, 0.1716, 0.771], ["O", 0.6688, 0.2887, 0.9591], ["Ti", 0.1558, 0.1595, 0.6619], ["Ti", 0.0802, 0.8178, 0.8318], ["Hf", 0.504, 0.1204, 0.9327], ["O", 0.6922, 0.6141, 0.8863], ["O", 0.6029, 0.001, 0.6878], ["Ti", 0.2435, 0.2917, 0.8517], ["O", 0.887, 0.5163, 0.9111], ["O", 0.4589, 0.4827, 0.6425], ["O", 0.136, 0.8063, 0.9606], ["O", 0.8383, 0.3107, 0.6878], ["O", 0.7878, 0.4608, 0.7373], ["O", 0.6956, 0.679, 0.7392], ["O", 0.3816, 0.1339, 0.7347], ["Hf", 0.2524, 0.7127, 0.7884], ["Ti", 0.8861, 0.8429, 0.7406], ["O", 0.4967, 0.9254, 0.9066], ["Ti", 0.4955, 0.0738, 0.7172], ["Ti", 0.5612, 0.8189, 0.8272], ["O", 0.4487, 0.8762, 0.8472], ["O", 0.9848, 0.3103, 0.9094], ["O", 0.3119, 0.1704, 0.8652]]}, "structure_after_r2scan": {"lattice_angstrom": [[9.567, 5.524, 0.0], [-9.567, 5.524, 0.0], [0.0, 0.0, 46.699]], "sites_fractional": [["Ga", 0.0003, 0.5024, 0.5995], ["Ga", 0.1659, 0.8354, 0.6014], ["Ga", 0.0012, 0.0001, 0.6005], ["Ga", 0.1678, 0.3375, 0.6006], ["Ga", 0.3352, 0.6728, 0.6016], ["Ga", 0.3312, 0.1686, 0.6003], ["Ga", 0.4956, 0.5006, 0.6026], ["Ga", 0.6684, 0.8362, 0.6003], ["Ga", 0.5007, 0.0011, 0.599], ["Ga", 0.6649, 0.3348, 0.5996], ["Ga", 0.8344, 0.6699, 0.6025], ["Ga", 0.837, 0.17, 0.5991], ["N", 0.1689, 0.6697, 0.5875], ["N", 0.3341, 0.0032, 0.5873], ["N", 0.1656, 0.1699, 0.5869], ["N", 0.3336, 0.505, 0.5878], ["N", 0.5007, 0.8342, 0.5864], ["N", 0.4985, 0.337, 0.5872], ["N", 0.6641, 0.6658, 0.5885], ["N", 0.8354, 0.0019, 0.5871], ["N", 0.6687, 0.1695, 0.5864], ["N", 0.8323, 0.5021, 0.5875], ["N", 0.9994, 0.8345, 0.5865], ["N", 0.0025, 0.3361, 0.586], ["Ga", 0.1676, 0.6676, 0.5455], ["Ga", 0.3329, 0.0002, 0.5454], ["Ga", 0.1662, 0.1671, 0.5452], ["Ga", 0.3337, 0.5009, 0.5456], ["Ga", 0.4999, 0.8329, 0.545], ["Ga", 0.4996, 0.3342, 0.5454], ["Ga", 0.6663, 0.666, 0.5461], ["Ga", 0.8339, 0.0001, 0.5452], ["Ga", 0.667, 0.1672, 0.5448], ["Ga", 0.8333, 0.5009, 0.5455], ["Ga", 0.9998, 0.8332, 0.5453], ["Ga", 0.0008, 0.3337, 0.5448], ["N", 0.0, 0.5, 0.5315], ["N", 0.1667, 0.8333, 0.5315], ["N", 0.0, 0.0, 0.5315], ["N", 0.1667, 0.3333, 0.5315], ["N", 0.3333, 0.6667, 0.5315], ["N", 0.3333, 0.1667, 0.5315], ["N", 0.5, 0.5, 0.5315], ["N", 0.6667, 0.8333, 0.5315], ["N", 0.5, 0.0, 0.5315], ["N", 0.6667, 0.3333, 0.5315], ["N", 0.8333, 0.6667, 0.5315], ["N", 0.8333, 0.1667, 0.5315], ["Ga", 0.0, 0.5, 0.4896], ["Ga", 0.1667, 0.8333, 0.4896], ["Ga", 0.0, 0.0, 0.4896], ["Ga", 0.1667, 0.3333, 0.4896], ["Ga", 0.3333, 0.6667, 0.4896], ["Ga", 0.3333, 0.1667, 0.4896], ["Ga", 0.5, 0.5, 0.4896], ["Ga", 0.6667, 0.8333, 0.4896], ["Ga", 0.5, 0.0, 0.4896], ["Ga", 0.6667, 0.3333, 0.4896], ["Ga", 0.8333, 0.6667, 0.4896], ["Ga", 0.8333, 0.1667, 0.4896], ["N", 0.1667, 0.6667, 0.4759], ["N", 0.3333, 1.0, 0.4759], ["N", 0.1667, 0.1667, 0.4759], ["N", 0.3333, 0.5, 0.4759], ["N", 0.5, 0.8333, 0.4759], ["N", 0.5, 0.3333, 0.4759], ["N", 0.6667, 0.6667, 0.4759], ["N", 0.8333, 1.0, 0.4759], ["N", 0.6667, 0.1667, 0.4759], ["N", 0.8333, 0.5, 0.4759], ["N", 0.0, 0.8333, 0.4759], ["N", 1.0, 0.3333, 0.4759], ["Ga", 0.1667, 0.6667, 0.434], ["Ga", 0.3333, 1.0, 0.434], ["Ga", 0.1667, 0.1667, 0.434], ["Ga", 0.3333, 0.5, 0.434], ["Ga", 0.5, 0.8333, 0.434], ["Ga", 0.5, 0.3333, 0.434], ["Ga", 0.6667, 0.6667, 0.434], ["Ga", 0.8333, 1.0, 0.434], ["Ga", 0.6667, 0.1667, 0.434], ["Ga", 0.8333, 0.5, 0.434], ["Ga", 0.0, 0.8333, 0.434], ["Ga", 1.0, 0.3333, 0.434], ["N", 0.0, 0.5, 0.4203], ["N", 0.1667, 0.8333, 0.4203], ["N", 0.0, 0.0, 0.4203], ["N", 0.1667, 0.3333, 0.4203], ["N", 0.3333, 0.6667, 0.4203], ["N", 0.3333, 0.1667, 0.4203], ["N", 0.5, 0.5, 0.4203], ["N", 0.6667, 0.8333, 0.4203], ["N", 0.5, 0.0, 0.4203], ["N", 0.6667, 0.3333, 0.4203], ["N", 0.8333, 0.6667, 0.4203], ["N", 0.8333, 0.1667, 0.4203], ["Ga", 0.0, 0.5, 0.3784], ["Ga", 0.1667, 0.8333, 0.3784], ["Ga", 0.0, 0.0, 0.3784], ["Ga", 0.1667, 0.3333, 0.3784], ["Ga", 0.3333, 0.6667, 0.3784], ["Ga", 0.3333, 0.1667, 0.3784], ["Ga", 0.5, 0.5, 0.3784], ["Ga", 0.6667, 0.8333, 0.3784], ["Ga", 0.5, 0.0, 0.3784], ["Ga", 0.6667, 0.3333, 0.3784], ["Ga", 0.8333, 0.6667, 0.3784], ["Ga", 0.8333, 0.1667, 0.3784], ["N", 0.1667, 0.6667, 0.3647], ["N", 0.3333, 1.0, 0.3647], ["N", 0.1667, 0.1667, 0.3647], ["N", 0.3333, 0.5, 0.3647], ["N", 0.5, 0.8333, 0.3647], ["N", 0.5, 0.3333, 0.3647], ["N", 0.6667, 0.6667, 0.3647], ["N", 0.8333, 1.0, 0.3647], ["N", 0.6667, 0.1667, 0.3647], ["N", 0.8333, 0.5, 0.3647], ["N", 0.0, 0.8333, 0.3647], ["N", 1.0, 0.3333, 0.3647], ["H", 0.3333, 1.0, 0.3428], ["H", 0.1667, 0.1667, 0.3428], ["H", 0.3333, 0.5, 0.3428], ["H", 0.5, 0.8333, 0.3428], ["H", 0.6667, 0.6667, 0.3428], ["H", 0.6667, 0.1667, 0.3428], ["H", 0.8333, 0.5, 0.3428], ["H", 0.0, 0.8333, 0.3428], ["H", 1.0, 0.3333, 0.3428], ["Ga", 0.9998, 0.4994, 0.0009], ["Ga", 0.1641, 0.8286, 0.9997], ["Ga", 0.9994, 0.9962, 0.0016], ["Ga", 0.1685, 0.329, 0.9988], ["Ga", 0.3315, 0.6637, 0.0006], ["Ga", 0.3348, 0.1615, 0.0014], ["Ga", 0.4968, 0.4938, 0.9991], ["Ga", 0.6639, 0.8317, 0.9996], ["Ga", 0.4987, 0.9931, 0.0004], ["Ga", 0.6651, 0.326, 0.9987], ["Ga", 0.8318, 0.6635, 0.0002], ["Ga", 0.8372, 0.1645, 0.0002], ["N", 0.1657, 0.6642, 0.0142], ["N", 0.3315, 0.9939, 0.0137], ["N", 0.1685, 0.1635, 0.0142], ["N", 0.332, 0.4963, 0.0133], ["N", 0.498, 0.829, 0.0148], ["N", 0.5022, 0.33, 0.0137], ["N", 0.6635, 0.663, 0.0123], ["N", 0.8314, 0.9965, 0.014], ["N", 0.6677, 0.1612, 0.0134], ["N", 0.829, 0.4945, 0.0136], ["N", 0.9984, 0.8296, 0.0142], ["N", 0.0041, 0.3334, 0.0135], ["Ga", 0.1667, 0.6666, 0.0556], ["Ga", 0.3329, 0.9989, 0.0555], ["Ga", 0.1671, 0.1668, 0.0556], ["Ga", 0.3329, 0.4993, 0.0551], ["Ga", 0.4998, 0.833, 0.0558], ["Ga", 0.5011, 0.3334, 0.0553], ["Ga", 0.666, 0.6662, 0.0549], ["Ga", 0.8325, 0.9995, 0.0556], ["Ga", 0.6669, 0.1661, 0.0552], ["Ga", 0.8322, 0.4989, 0.0553], ["Ga", 0.0, 0.8328, 0.0557], ["Ga", 0.0012, 0.3337, 0.0553], ["N", 0.0, 0.5, 0.0693], ["N", 0.1667, 0.8333, 0.0693], ["N", 0.0, 0.0, 0.0693], ["N", 0.1667, 0.3333, 0.0693], ["N", 0.3333, 0.6667, 0.0693], ["N", 0.3333, 0.1667, 0.0693], ["N", 0.5, 0.5, 0.0693], ["N", 0.6667, 0.8333, 0.0693], ["N", 0.5, 0.0, 0.0693], ["N", 0.6667, 0.3333, 0.0693], ["N", 0.8333, 0.6667, 0.0693], ["N", 0.8333, 0.1667, 0.0693], ["Ga", 0.0, 0.5, 0.1112], ["Ga", 0.1667, 0.8333, 0.1112], ["Ga", 0.0, 0.0, 0.1112], ["Ga", 0.1667, 0.3333, 0.1112], ["Ga", 0.3333, 0.6667, 0.1112], ["Ga", 0.3333, 0.1667, 0.1112], ["Ga", 0.5, 0.5, 0.1112], ["Ga", 0.6667, 0.8333, 0.1112], ["Ga", 0.5, 0.0, 0.1112], ["Ga", 0.6667, 0.3333, 0.1112], ["Ga", 0.8333, 0.6667, 0.1112], ["Ga", 0.8333, 0.1667, 0.1112], ["N", 0.1667, 0.6667, 0.1249], ["N", 0.3333, 1.0, 0.1249], ["N", 0.1667, 0.1667, 0.1249], ["N", 0.3333, 0.5, 0.1249], ["N", 0.5, 0.8333, 0.1249], ["N", 0.5, 0.3333, 0.1249], ["N", 0.6667, 0.6667, 0.1249], ["N", 0.8333, 1.0, 0.1249], ["N", 0.6667, 0.1667, 0.1249], ["N", 0.8333, 0.5, 0.1249], ["N", 0.0, 0.8333, 0.1249], ["N", 1.0, 0.3333, 0.1249], ["Ga", 0.1667, 0.6667, 0.1668], ["Ga", 0.3333, 1.0, 0.1668], ["Ga", 0.1667, 0.1667, 0.1668], ["Ga", 0.3333, 0.5, 0.1668], ["Ga", 0.5, 0.8333, 0.1668], ["Ga", 0.5, 0.3333, 0.1668], ["Ga", 0.6667, 0.6667, 0.1668], ["Ga", 0.8333, 1.0, 0.1668], ["Ga", 0.6667, 0.1667, 0.1668], ["Ga", 0.8333, 0.5, 0.1668], ["Ga", 0.0, 0.8333, 0.1668], ["Ga", 1.0, 0.3333, 0.1668], ["N", 0.0, 0.5, 0.1806], ["N", 0.1667, 0.8333, 0.1806], ["N", 0.0, 0.0, 0.1806], ["N", 0.1667, 0.3333, 0.1806], ["N", 0.3333, 0.6667, 0.1806], ["N", 0.3333, 0.1667, 0.1806], ["N", 0.5, 0.5, 0.1806], ["N", 0.6667, 0.8333, 0.1806], ["N", 0.5, 0.0, 0.1806], ["N", 0.6667, 0.3333, 0.1806], ["N", 0.8333, 0.6667, 0.1806], ["N", 0.8333, 0.1667, 0.1806], ["Ga", 0.0, 0.5, 0.2225], ["Ga", 0.1667, 0.8333, 0.2225], ["Ga", 0.0, 0.0, 0.2225], ["Ga", 0.1667, 0.3333, 0.2225], ["Ga", 0.3333, 0.6667, 0.2225], ["Ga", 0.3333, 0.1667, 0.2225], ["Ga", 0.5, 0.5, 0.2225], ["Ga", 0.6667, 0.8333, 0.2225], ["Ga", 0.5, 0.0, 0.2225], ["Ga", 0.6667, 0.3333, 0.2225], ["Ga", 0.8333, 0.6667, 0.2225], ["Ga", 0.8333, 0.1667, 0.2225], ["N", 0.1667, 0.6667, 0.2362], ["N", 0.3333, 1.0, 0.2362], ["N", 0.1667, 0.1667, 0.2362], ["N", 0.3333, 0.5, 0.2362], ["N", 0.5, 0.8333, 0.2362], ["N", 0.5, 0.3333, 0.2362], ["N", 0.6667, 0.6667, 0.2362], ["N", 0.8333, 1.0, 0.2362], ["N", 0.6667, 0.1667, 0.2362], ["N", 0.8333, 0.5, 0.2362], ["N", 0.0, 0.8333, 0.2362], ["N", 1.0, 0.3333, 0.2362], ["H", 0.3333, 1.0, 0.258], ["H", 0.1667, 0.1667, 0.258], ["H", 0.3333, 0.5, 0.258], ["H", 0.5, 0.8333, 0.258], ["H", 0.6667, 0.6667, 0.258], ["H", 0.6667, 0.1667, 0.258], ["H", 0.8333, 0.5, 0.258], ["H", 0.0, 0.8333, 0.258], ["H", 1.0, 0.3333, 0.258], ["O", 0.0069, 0.7792, 0.904], ["O", 0.1768, 0.2952, 0.9596], ["O", 0.102, 0.9214, 0.7367], ["Ti", 0.2278, 0.1108, 0.7224], ["Hf", 0.1425, 0.996, 0.8923], ["Ti", 0.3391, 0.2969, 0.9419], ["O", 0.0619, 0.2169, 0.687], ["O", 0.1562, 0.212, 0.7429], ["Ti", 0.9252, 0.0436, 0.8354], ["O", 0.1561, 0.8357, 0.6396], ["O", 0.3285, 0.3797, 0.8188], ["O", 0.3202, 0.2492, 0.6916], ["Hf", 0.6753, 0.1648, 0.6607], ["Hf", 0.8825, 0.6138, 0.8791], ["O", 0.9128, 0.4092, 0.8526], ["O", 0.8469, 0.1919, 0.6388], ["O", 0.1373, 0.4777, 0.6861], ["Ti", 0.1748, 0.8017, 0.7237], ["O", 0.1595, 0.1525, 0.9164], ["O", 0.357, 0.1623, 0.9614], ["O", 0.7511, 0.9372, 0.8175], ["O", 0.5503, 0.6427, 0.8364], ["O", 0.3204, 0.1896, 0.6395], ["O", 0.0671, 0.2046, 0.8555], ["Ti", 0.5193, 0.4763, 0.8197], ["O", 0.5829, 0.3902, 0.8433], ["O", 0.0316, 0.08, 0.8031], ["Hf", 0.8477, 0.3331, 0.9371], ["Hf", 0.4944, 0.3293, 0.6661], ["Hf", 0.3371, 0.5298, 0.6687], ["O", 0.1681, 0.348, 0.6411], ["O", 0.0227, 0.0071, 0.6402], ["O", 0.9879, 0.3191, 0.7401], ["O", 0.4583, 0.447, 0.9608], ["O", 0.3378, 0.6768, 0.9614], ["O", 0.6354, 0.839, 0.961], ["Ti", 0.001, 0.1344, 0.9395], ["Ti", 0.9932, 0.3167, 0.8716], ["Ti", 0.5372, 0.8496, 0.6608], ["O", 0.3253, 0.4684, 0.7105], ["O", 0.8702, 0.9762, 0.751], ["O", 0.989, 0.0061, 0.9628], ["Ti", 0.3994, 0.9526, 0.8753], ["O", 0.0538, 0.7134, 0.6962], ["Hf", 0.7174, 0.0192, 0.893], ["O", 0.8534, 0.8041, 0.698], ["O", 0.6497, 0.838, 0.8705], ["O", 0.1981, 0.8552, 0.8025], ["O", 0.4967, 0.677, 0.9132], ["O", 0.9186, 0.2526, 0.7981], ["O", 0.6697, 0.1538, 0.7372], ["O", 0.4231, 0.4441, 0.8763], ["O", 0.5099, 0.1357, 0.8709], ["Ti", 0.0035, 0.3557, 0.6604], ["O", 0.3537, 0.8898, 0.7093], ["O", 0.8266, 0.1271, 0.8599], ["O", 0.5207, 0.6999, 0.6855], ["Ti", 0.483, 0.796, 0.9412], ["O", 0.3076, 0.9984, 0.9096], ["O", 0.45, 0.7692, 0.7976], ["O", 0.5415, 0.1938, 0.6881], ["O", 0.5247, 0.9972, 0.638], ["O", 0.6909, 0.1745, 0.9137], ["Ti", 0.4688, 0.2825, 0.8741], ["O", 0.4741, 0.2869, 0.9139], ["Ti", 0.823, 0.3154, 0.727], ["Ti", 0.7668, 0.5436, 0.7679], ["Ti", 0.6663, 0.6667, 0.7006], ["Hf", 0.0068, 0.8123, 0.6647], ["O", 0.9682, 0.6789, 0.8399], ["O", 0.8652, 0.0134, 0.9135], ["O", 0.9986, 0.9399, 0.8532], ["O", 0.4845, 0.9774, 0.9609], ["Ti", 0.9399, 0.4153, 0.8129], ["Ti", 0.1445, 0.3486, 0.7155], ["O", 0.3652, 0.6906, 0.6423], ["O", 0.0019, 0.4813, 0.6383], ["O", 0.8828, 0.1959, 0.9613], ["O", 0.8446, 0.6632, 0.9608], ["Ti", 0.5666, 0.6471, 0.8818], ["O", 0.1909, 0.6946, 0.7508], ["O", 0.8463, 0.6872, 0.6409], ["O", 0.621, 0.497, 0.689], ["O", 0.9798, 0.5062, 0.9615], ["O", 0.1798, 0.4523, 0.8659], ["O", 0.9034, 0.7274, 0.7695], ["O", 0.8303, 0.4639, 0.7931], ["O", 0.6697, 0.8565, 0.6397], ["Ti", 0.9855, 0.6719, 0.9423], ["O", 0.6315, 0.3046, 0.639], ["O", 0.1219, 0.5408, 0.8067], ["O", 0.2153, 0.9009, 0.8604], ["O", 0.6007, 0.4983, 0.7854], ["O", 0.1375, 0.0084, 0.687], ["Hf", 0.9843, 0.1574, 0.7701], ["O", 0.6652, 0.288, 0.9594], ["Ti", 0.1583, 0.1488, 0.6625], ["Ti", 0.0897, 0.8538, 0.8315], ["Hf", 0.4996, 0.1187, 0.9325], ["O", 0.7145, 0.6195, 0.8859], ["O", 0.6123, 0.9985, 0.6876], ["Ti", 0.256, 0.3475, 0.855], ["O", 0.8913, 0.505, 0.9114], ["O", 0.4593, 0.4765, 0.6429], ["O", 0.1345, 0.7992, 0.9608], ["O", 0.8429, 0.3033, 0.6875], ["O", 0.7916, 0.4537, 0.736], ["O", 0.6972, 0.6713, 0.7382], ["O", 0.3827, 0.1164, 0.7351], ["Hf", 0.2542, 0.7198, 0.7906], ["Ti", 0.8894, 0.8314, 0.7401], ["O", 0.4969, 0.9254, 0.907], ["Ti", 0.5021, 0.0651, 0.7167], ["Ti", 0.5715, 0.8213, 0.8284], ["O", 0.4618, 0.8831, 0.848], ["O", 0.9765, 0.2978, 0.9098], ["O", 0.2844, 0.1791, 0.8655]]}, "definitions": "The barrier for holes is the channel's valence edge less the insulator's, and that for electrons is the insulator's conduction edge less the channel's. By our own rule, the glass's valence edge passes over one filled level for every 20 anions, which in oxides usually puts it 0.2 to 0.7 eV under the highest, and with nitrogen can put it further. Its conduction edge passes over up to as many empty levels that are spread over fewer than ten atoms.", "run_times": ["r²SCAN and HSE06 on the channel's crystal (4 atoms): 11 s on 16 vCPUs (Intel Xeon).", "melt, quench and vibrations of the glass with PET-MAD, 6 runs (102 atoms): 1,561 to 2,541 s each on 4 vCPUs (AMD EPYC).", "r²SCAN relaxation of the glass in the DFT code, 6 runs (102 atoms): 176 to 588 s each on 16 vCPUs (AMD EPYC).", "levels of the glass in the DFT code, once with HSE06 and twice with dielectric-dependent PBE0, 6 runs (102 atoms): 340 to 670 s each on 16 vCPUs (AMD EPYC).", "melt and quench of the insulator on the channel with PET-MAD, 10 runs (285 atoms): 932 to 2,369 s each on 16 vCPUs (AMD EPYC, Intel Xeon).", "r²SCAN relaxation of the stack in the DFT code, 10 runs (375 atoms): 422 to 1,216 s each on 16 vCPUs (AMD EPYC, Intel Xeon)."]}